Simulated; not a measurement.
{"formula": "CePtSi2", "space_group": "Cmcm", "property": "optical response and colour of a metal", "method": {"name": "r²SCAN", "program": "dft", "known_error": "In our tests on 21 metals, its reflectance near 633 nm missed the measured one by 4 percentage points in the median, but by 19 to 28 in copper, TiN and AuAl₂, and in an earlier test by 38 in VN."}, "notes": ["The spectrum is that of independent particles, without local fields or spin–orbit coupling. The free electrons' damping isn't calculated, but taken as 0.1 eV. The transitions between bands are smeared by 0.1 eV, and their lifetimes, which would smooth peaks and dips, are left out.", "A reflectance is a flat surface's at normal incidence, and the colour is that of its mirror reflection in daylight. They and ε are means over polarisations. The film is free-standing and has that mean ε, and the sunlight is AM1.5G. The sphere is far smaller than the wavelength, and a value for a range is a mean over photon energy.", "The lowest plasmon is taken as the first energy at which ε₁ rises through zero with an ε₂ under 2, or under 5 if that zero is sharp. The strongest peak of energy loss can lie far higher. Over 8 eV ε₁ often grazes zero, so the plasmon can be many eV wide, and another zero could have counted. Its energy hasn't been tested against measurement.", "The remaining notes are on the crystal's structure and ground state.", "r²SCAN leaves the 4f electron of trivalent Ce at the Fermi level, which can make an insulator a metal. A partly filled 4f shell has several states in r²SCAN, and a calculation can end in one that is up to 0.1 eV per atom above the lowest.", "r²SCAN can give a metal moments that are too large, or that the real one lacks, and can choose the wrong order."], "caution": "Some of these results are doubtful; see the notes after them.", "structure": {"cell": {"a": 4.294, "b": 16.749, "c": 4.235}, "sites": [["Ce", "4c", 0, 0.1043, 0.25], ["Pt", "4c", 0, 0.3201, 0.25], ["Si", "4c", 0, 0.4643, 0.25], ["Si", "4c", 0, 0.7509, 0.25]], "relaxed_in": "r²SCAN", "starting_structure": "a measured one from the Crystallography Open Database"}, "values": {"unscreened_plasma_energy_of_free_electrons_eV": 2.71, "least_unscreened_plasma_energy_over_polarisations_eV": 1.86, "polarisation_of_plasmon_and_onset": "along a", "lowest_plasmon_eV": 16.36, "interband_onset_eV": null, "reflectance_percent": {"450 nm": 46, "550 nm": 49, "633 nm": 50, "650 nm": 50}, "permittivity_at_633_nm": {"ε1": 1.4, "ε2": 17}, "interband_ε2": {"0.5 eV": 78, "0.75 eV": 48, "1 eV": 31, "1.25 eV": 24, "1.5 eV": 18, "2 eV": 16, "3 eV": 12, "5 eV": 8.8}, "colour_CIELAB": {"L*": 76, "a*": -1, "b*": 3, "C*": 3}, "sunlight_absorbed_by_an_opaque_piece_percent": 45, "daylight_through_a_10_nm_film_percent": 27, "width_of_hyperbolic_range_eV": 0.0, "absorption_of_a_small_sphere_in_water_um2_per_um3": {"400 to 700 nm": 17, "700 to 1350 nm": 6.3}, "mean_interband_ε2_from_800_to_2500_nm": 36}, "ground_state": {"method": "r²SCAN", "program": "dft", "energy_above_hull_meV_per_atom": 0, "magnetic_order": "antiferromagnetic"}, "notes_on_the_results": {"notes": ["The free electrons' plasma energy is 2.71 eV (3.1 along a, 1.9 along b and 3.0 along c). The plasmon is given for light polarised along a, where the crystal conducts best. That polarisation's ε₁ first rises through zero at 1.59 eV, but with an ε₂ of 14 that is too damped to count as a plasmon. The lowest zero that is sharp, or has little loss, is the plasmon at 16.36 eV.", "For light polarised along a, the ε₂ of the transitions between bands is already over 1 at 0.3 eV, the lowest energy that is looked at, so no onset is given. A clear window, in which it stays under 1 just above the plasmon, is looked for only where the plasmon lies under 5 eV.", "At 633 nm, by axis, ε is 2.1 + 14i along a, 4.1 + 19i along b and −1.9 + 17i along c. Depending on the polarisation, it reflects 45% along a, 50% along b and 53% along c, a contrast of 7 points by the unrounded values.", "The absorption of a small sphere of it in water has no strong, clear peak between 0.5 and 5 eV, but rises to 53 μm² per μm³ by 5 eV. The sphere's plasmon needs ε₁ near −3.5 and a small ε₂.", "From 0.45 eV to 3.10 eV, ε₁ is negative for one polarisation and positive for another, and that is the widest of several such stretches. But to count as hyperbolic it has to be larger in size than ε₂ in both, and no such range is 0.05 eV wide. Within that stretch it comes nearest at 1.52 eV, where ε is −1.9 + 14i along a, 7.2 + 21i along b and −7.1 + 20i along c.", "These are the figures of the magnetic order that is given, and can change much with that order. The plasma energy and colour can be far off if the moments are false. Correlation, which makes the electrons of a narrow f band heavier, is left out, so the real plasma energies are probably lower. Its magnetic order, with its orbitals, has less symmetry than the structure, and so adds to any difference between polarisations. Domains, or warmth, would average that part out. r²SCAN misplaces the f levels of Ce, so the transitions from or to them are unreliable."]}, "run_times": {"this_property": ["r²SCAN single point with independent-particle optics, with its SCF unconverged (16 atoms, 280 k-points, 157 empty bands, spin-polarised): 8.4 min on 16 vCPUs (AMD EPYC).", "r²SCAN single point with independent-particle optics (16 atoms, 280 k-points, 157 empty bands, spin-polarised): 1.9 h on 32 vCPUs (Intel Xeon).", "Together these used 63 vCPU-hours."]}}